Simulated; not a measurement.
{"formula": "NaAg2AcF8", "space_group": "I422", "property": "electric field gradients and quadrupole couplings", "method": {"name": "r²SCAN", "program": "dft", "known_error": "In our tests on 74 crystals, none a known magnet or with a U, 83 quadrupole couplings lay typically 10% from the measured ones, but small ones can be far off, and in four salts with nearly degenerate d orbitals Fe's Mössbauer splittings were mostly 1.6 to 3 times too large."}, "notes": ["The gradients are for atoms at rest. Vzz is the tensor's principal value of largest size. A coupling is the size of eQVzz/h, for the isotope's tabulated quadrupole moment Q (Stone, IAEA, INDC(NDS)-0833, 2021).", "We haven't compared a gradient at Ac with measurement, so the known error doesn't cover it.", "The gradients are those of the magnetic state, whose order, uneven filling of the orbitals or slight distortion can give a site a gradient or an asymmetry that the structure's symmetry forbids. Where it makes a site's atoms differ, the largest is given. An NQR line leaves out the hyperfine field of that order, which would split it.", "The values leave out spin–orbit coupling.", "The remaining notes are on the crystal's structure and ground state.", "r²SCAN can choose the wrong magnetic order, or give one to a crystal that really has none."], "caution": "The crystal's structure or ground state is in some doubt; see the notes after the results.", "values": {"sites": {"Na": {"Vzz_1e21_V_per_m2": 0.005, "asymmetry": 0.0, "Vzz_axis": "along c", "isotope": "23Na", "quadrupole_coupling_size_MHz": 0.013, "highest_NQR_line_MHz": 0.006}, "Ag": {"Vzz_1e21_V_per_m2": -10.2, "asymmetry": 0.17}, "Ac": {"Vzz_1e21_V_per_m2": 16.0, "asymmetry": 0.0}, "F": {"Vzz_1e21_V_per_m2": 9.45, "asymmetry": 0.1}}}, "structure": {"cell": {"a": 5.693, "c": 11.228}, "sites": [["Na", "2a", 0, 0, 0], ["Ag", "4d", 0, 0.5, 0.25], ["Ac", "2b", 0, 0, 0.5], ["F", "16k", 0.192, 0.3136, 0.6218]], "relaxed_in": "r²SCAN", "starting_structure": "a calculated one, made by putting other elements into a structure from the Materials Project or the Crystallography Open Database and relaxing it with the learned potential PET-OMat"}, "ground_state": {"method": "r²SCAN", "program": "dft", "energy_above_hull_meV_per_atom": 27, "magnetic_order": "antiferromagnetic"}, "notes_on_the_results": {"notes": ["The remaining notes are on the crystal's structure and ground state.", "Without a U, the gap in r²SCAN of a compound with moments on an open d shell can be several times too narrow."]}, "run_times": {"this_property": ["r²SCAN single point with electric field gradients (24 atoms, 100 k-points, spin-polarised): 11 s on 16 vCPUs (AMD EPYC)."]}}